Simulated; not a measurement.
{"material": "amorphous Ti₀.₆Nd₀.₄O₁.₈ on InGaP₂", "family": "amorphous insulators on silicon, germanium and other cubic channels", "design": {"channel": "InGaP2", "host": "Ti", "guest": "Nd", "share": 0.4, "nitrogen": 0}, "what": "one periodic stack of amorphous Ti₀.₆Nd₀.₄O₁.₈ and InGaP₂(001), with two interfaces", "formula": "Ga24In24Nd18Ti27O93P40", "method": "A stack is periodic, with two abrupt interfaces on InGaP₂(001), and has no native oxide, interlayer, hydrogen or fixed charge. Both of the channel's faces end in Ga and In. The insulator has just enough extra anions to take the electrons of the faces' cut bonds. The channel is an unstrained, ordered cell of eight atoms, and not a random alloy. The insulator was melted and quenched between the faces by the learned potential PET-MAD, with every mass set to 25 u, under restraints that keep the channel whole, its back bonds free of anions, the anions apart and the film unpolarised. Then r²SCAN relaxed it for up to about eight steps at one k-point, with the channel's inner planes held, and lined up the two sides by the potentials at their atoms. The insulator's edges are medians over 6 cells of the glass alone, which PET-MAD quenched and r²SCAN relaxed. They are from PBE0 with 1/ε∞ of exact exchange, in one snapshot of PET-MAD's zero-point and 300 K vibrations. The channel's edges are HSE06's at r²SCAN's lattice, with the valence edge raised as spin–orbit coupling raises r²SCAN's. The code is our DFT code, but for the channel's lattice and spin–orbit shift and the glass's ε∞, which are VASP's.", "check_against_measurements": {"summary": "This method failed its check, against internal photoemission from one group on 12 channels and photoemission from seven groups on silicon. Between channels, a change in the insulator's conduction edge over the channel's valence edge was 0.68 eV off (root mean square), where 0.5 was allowed and predicting no change gives 0.70. A change of insulator was 0.69 eV off for electrons, against 0.64, and 0.87 for holes, against 0.92. Without silica, both were about twice as far off as predicting no change. Against internal photoemission, the conduction edges of insulators other than silica lay 0.5 eV too low on silicon, on average, and 0.5 eV too high on germanium. Barriers for holes were 0.7 eV too high on average, and Al₂O₃'s and HfO₂'s on silicon 0.9 to 2.3 eV too high. Nine of the alloy channels weren't compared, SiGe among them. The channel's gap, which the barrier for electrons subtracts, is unchecked, as are the density, the permittivity and the bonds.", "properties": {}}, "known_limit": "Where our DFT code holds a lanthanide's 4f shell in the core, it uses pslibrary's PAW files with an added f projector. That projector was set by agreement with VASP, so a repeat in VASP isn't wholly independent.", "caveats": ["The potential feels no long-range field, and it sets where the ions near the interface end up, and so the interface's dipole. Melting eight pairs again in r²SCAN moved their mean barriers by up to 0.7 eV, and the standard errors leave that out.", "A stack has a gap if r²SCAN gives it over 0.3 eV at its one k-point. The others are averaged in, and the mean is unsound if they are the majority.", "The learned potential treated Nd as La. DFT has Nd with its 4f shell in the core, so the edges leave out any 4f levels.", "By our own rule, a cell is partly crystallised if its cations' strongest Bragg peak is over half a perfect crystal's. Glassy ones have 0.15 to 0.4 of it, and some lie between.", "The hybrid's gaps of these glasses can miss those of real films by about 2 eV either way. Silica's is 9.9 eV against a measured 8.9 (Afanas'ev and Stesmans, 2000)."], "this_stack": {"electron_barrier_ev": 1.35, "hole_barrier_ev": 1.947, "r2scan_gap_at_one_k_point_ev": 2.085}, "mean_of_all_stacks": {"electron_barrier_ev": 1.099, "hole_barrier_ev": 2.197, "percent_with_a_gap": 100.0}, "partly_crystallised": false, "strongest_bragg_peak_of_the_cations": 0.279, "mean_atom_of_the_channel_faces": {"bonds_to_insulator_anions": 2.062, "bonds_to_insulator_cations": 0.125, "bonds_along_the_face": 0.0, "share_with_under_four_bonds": 0.0}, "largest_force_left_ev_angstrom": 0.427, "quench_ps": 13.8, "structure_from_learned_potential": {"lattice_angstrom": [[11.355, 0.0, 0.0], [0.0, 11.355, 0.0], [0.0, 0.0, 31.814]], "sites_fractional": [["Ga", 0.0033, 0.991, 0.4375], ["In", 0.202, 0.2294, 0.443], ["Ga", 0.0047, 0.5247, 0.4484], ["In", 0.2371, 0.712, 0.4436], ["Ga", 0.5124, 0.0072, 0.4454], ["In", 0.7373, 0.2168, 0.4481], ["Ga", 0.538, 0.5146, 0.4387], ["In", 0.7823, 0.7812, 0.4561], ["P", 0.1028, 0.3835, 0.4018], ["P", 0.3799, 0.13, 0.4051], ["P", 0.1264, 0.8642, 0.4003], ["P", 0.3937, 0.6181, 0.3998], ["P", 0.6275, 0.3635, 0.4011], ["P", 0.8865, 0.1251, 0.3991], ["P", 0.6212, 0.8718, 0.4053], ["P", 0.8867, 0.6413, 0.4038], ["Ga", 0.9969, 0.2528, 0.3557], ["In", 0.2548, 0.0017, 0.3571], ["Ga", 0.0018, 0.7505, 0.3562], ["In", 0.2493, 0.4959, 0.3564], ["Ga", 0.4982, 0.2491, 0.3575], ["In", 0.7473, 0.9975, 0.3568], ["Ga", 0.5045, 0.7532, 0.3574], ["In", 0.7571, 0.5054, 0.3585], ["P", 0.1144, 0.125, 0.3123], ["P", 0.3856, 0.375, 0.3123], ["P", 0.1144, 0.625, 0.3123], ["P", 0.3856, 0.875, 0.3123], ["P", 0.6144, 0.125, 0.3123], ["P", 0.8856, 0.375, 0.3123], ["P", 0.6144, 0.625, 0.3123], ["P", 0.8856, 0.875, 0.3123], ["Ga", 0.0, 0.0, 0.2677], ["In", 0.25, 0.25, 0.2677], ["Ga", 0.0, 0.5, 0.2677], ["In", 0.25, 0.75, 0.2677], ["Ga", 0.5, 0.0, 0.2677], ["In", 0.75, 0.25, 0.2677], ["Ga", 0.5, 0.5, 0.2677], ["In", 0.75, 0.75, 0.2677], ["P", 0.1144, 0.375, 0.2231], ["P", 0.3856, 0.125, 0.2231], ["P", 0.1144, 0.875, 0.2231], ["P", 0.3856, 0.625, 0.2231], ["P", 0.6144, 0.375, 0.2231], ["P", 0.8856, 0.125, 0.2231], ["P", 0.6144, 0.875, 0.2231], ["P", 0.8856, 0.625, 0.2231], ["Ga", 0.0, 0.25, 0.1785], ["In", 0.25, 0.0, 0.1785], ["Ga", 0.0, 0.75, 0.1785], ["In", 0.25, 0.5, 0.1785], ["Ga", 0.5, 0.25, 0.1785], ["In", 0.75, 0.0, 0.1785], ["Ga", 0.5, 0.75, 0.1785], ["In", 0.75, 0.5, 0.1785], ["P", 0.1144, 0.125, 0.1338], ["P", 0.3856, 0.375, 0.1338], ["P", 0.1144, 0.625, 0.1338], ["P", 0.3856, 0.875, 0.1338], ["P", 0.6144, 0.125, 0.1338], ["P", 0.8856, 0.375, 0.1338], ["P", 0.6144, 0.625, 0.1338], ["P", 0.8856, 0.875, 0.1338], ["Ga", 0.0042, 0.9976, 0.0885], ["In", 0.2494, 0.2511, 0.09], ["Ga", 0.9959, 0.5028, 0.0906], ["In", 0.2524, 0.7509, 0.0891], ["Ga", 0.5021, 0.9971, 0.0869], ["In", 0.7559, 0.2461, 0.087], ["Ga", 0.5002, 0.4986, 0.0906], ["In", 0.7445, 0.7567, 0.088], ["P", 0.1131, 0.3802, 0.0476], ["P", 0.38, 0.1238, 0.0456], ["P", 0.1306, 0.8868, 0.0448], ["P", 0.3833, 0.615, 0.0457], ["P", 0.6213, 0.385, 0.0448], ["P", 0.8927, 0.119, 0.0403], ["P", 0.6135, 0.8732, 0.0373], ["P", 0.8852, 0.6294, 0.046], ["Ga", 0.0277, 0.2398, 0.0028], ["In", 0.2496, 0.0213, 0.9906], ["Ga", 0.0133, 0.7532, 0.0072], ["In", 0.2269, 0.5167, 0.0017], ["Ga", 0.5084, 0.248, 0.0088], ["In", 0.7545, 0.0052, 0.9907], ["Ga", 0.4984, 0.7244, 0.9988], ["In", 0.7351, 0.5302, 0.9997], ["O", 0.337, 0.5145, 0.6932], ["O", 0.0335, 0.4736, 0.8895], ["Nd", 0.1453, 0.2664, 0.9055], ["O", 0.7047, 0.7139, 0.7572], ["Ti", 0.6774, 0.1665, 0.6546], ["Nd", 0.1577, 0.4672, 0.7304], ["O", 0.9284, 0.833, 0.706], ["O", 0.966, 0.8059, 0.7983], ["O", 0.9867, 0.7101, 0.5981], ["O", 0.9543, 0.3364, 0.571], ["Nd", 0.3763, 0.3864, 0.5355], ["Ti", 0.3833, 0.0571, 0.8512], ["Nd", 0.394, 0.2063, 0.6398], ["O", 0.0234, 0.0823, 0.6876], ["O", 0.7166, 0.0646, 0.9258], ["Ti", 0.7814, 0.1136, 0.7925], ["O", 0.5717, 0.4419, 0.8888], ["Ti", 0.8245, 0.148, 0.8915], ["Ti", 0.6362, 0.5587, 0.7778], ["Ti", 0.0293, 0.5863, 0.6297], ["O", 0.0231, 0.5352, 0.7966], ["Ti", 0.4295, 0.868, 0.9197], ["O", 0.3718, 0.5871, 0.8791], ["Nd", 0.5136, 0.2963, 0.7465], ["Nd", 0.366, 0.9823, 0.7384], ["Ti", 0.9766, 0.3933, 0.8296], ["O", 0.2704, 0.4553, 0.9403], ["Ti", 0.6509, 0.8211, 0.7963], ["O", 0.1486, 0.9229, 0.74], ["O", 0.3242, 0.7177, 0.5008], ["O", 0.7993, 0.2948, 0.6777], ["O", 0.6215, 0.412, 0.8044], ["O", 0.7385, 0.7815, 0.6226], ["Nd", 0.8051, 0.6644, 0.6934], ["O", 0.5701, 0.3006, 0.6687], ["O", 0.4357, 0.9359, 0.4916], ["O", 0.471, 0.2685, 0.9501], ["O", 0.2566, 0.2607, 0.5032], ["Nd", 0.138, 0.7407, 0.5476], ["O", 0.7084, 0.9698, 0.7851], ["O", 0.4454, 0.1426, 0.7128], ["O", 0.1926, 0.199, 0.658], ["O", 0.1091, 0.6195, 0.4772], ["Ti", 0.2532, 0.2395, 0.8035], ["O", 0.9161, 0.4446, 0.487], ["O", 0.4984, 0.5656, 0.7518], ["Ti", 0.891, 0.8753, 0.8423], ["Ti", 0.833, 0.3416, 0.7341], ["Nd", 0.2826, 0.0588, 0.5262], ["O", 0.1101, 0.649, 0.9767], ["O", 0.8872, 0.3249, 0.7919], ["O", 0.7553, 0.7234, 0.5212], ["O", 0.3667, 0.8934, 0.8648], ["O", 0.1662, 0.9264, 0.9413], ["Ti", 0.6418, 0.5844, 0.5169], ["Nd", 0.9654, 0.0638, 0.5339], ["O", 0.3172, 0.3517, 0.7708], ["Ti", 0.6874, 0.3628, 0.8574], ["O", 0.7513, 0.8004, 0.8463], ["Ti", 0.8531, 0.3728, 0.5317], ["O", 0.5552, 0.0742, 0.6275], ["O", 0.9828, 0.8306, 0.8867], ["O", 0.7263, 0.2246, 0.6033], ["Nd", 0.8994, 0.9401, 0.6407], ["O", 0.1837, 0.5907, 0.5957], ["O", 0.3805, 0.7651, 0.9596], ["O", 0.1377, 0.4509, 0.6536], ["O", 0.3959, 0.6549, 0.6365], ["O", 0.523, 0.4678, 0.4947], ["Ti", 0.8929, 0.4055, 0.9167], ["O", 0.4535, 0.2122, 0.5559], ["O", 0.7564, 0.4863, 0.7373], ["O", 0.762, 0.0477, 0.6728], ["O", 0.6522, 0.6204, 0.4595], ["O", 0.5337, 0.6667, 0.5453], ["O", 0.8969, 0.9232, 0.4746], ["O", 0.8079, 0.956, 0.5664], ["O", 0.9576, 0.0812, 0.9219], ["O", 0.1174, 0.9346, 0.5345], ["Nd", 0.6243, 0.1084, 0.5526], ["O", 0.591, 0.6533, 0.8241], ["O", 0.9736, 0.3332, 0.9585], ["Ti", 0.0826, 0.8037, 0.7035], ["O", 0.4953, 0.852, 0.7896], ["O", 0.3354, 0.3433, 0.8663], ["O", 0.5715, 0.8213, 0.9101], ["O", 0.9489, 0.2732, 0.8746], ["O", 0.4238, 0.0143, 0.948], ["O", 0.1833, 0.7012, 0.8376], ["O", 0.1656, 0.6884, 0.7497], ["Nd", 0.3852, 0.6939, 0.816], ["O", 0.4566, 0.7865, 0.7017], ["Ti", 0.0123, 0.9332, 0.9313], ["O", 0.718, 0.2153, 0.7525], ["Ti", 0.1697, 0.0482, 0.6401], ["O", 0.1832, 0.1529, 0.7612], ["O", 0.0422, 0.6463, 0.6831], ["O", 0.5081, 0.1152, 0.8787], ["Ti", 0.7213, 0.821, 0.5686], ["O", 0.8621, 0.0334, 0.8469], ["O", 0.3975, 0.123, 0.7989], ["Nd", 0.4545, 0.8736, 0.632], ["O", 0.9875, 0.3584, 0.7177], ["O", 0.9249, 0.8628, 0.9735], ["O", 0.2444, 0.131, 0.8587], ["O", 0.3162, 0.988, 0.6661], ["O", 0.757, 0.2968, 0.9117], ["O", 0.6127, 0.1311, 0.9909], ["O", 0.0973, 0.0946, 0.4697], ["Ti", 0.4658, 0.6305, 0.6905], ["Ti", 0.438, 0.8015, 0.5281], ["Nd", 0.6926, 0.4318, 0.6291], ["Ti", 0.0607, 0.0626, 0.7412], ["O", 0.1109, 0.8781, 0.6546], ["O", 0.7226, 0.4702, 0.55], ["O", 0.0247, 0.0801, 0.6057], ["O", 0.81, 0.4653, 0.8582], ["Ti", 0.0757, 0.6871, 0.7969], ["O", 0.8007, 0.2269, 0.5108], ["O", 0.3408, 0.8448, 0.5685], ["O", 0.614, 0.1036, 0.4743], ["O", 0.8835, 0.5144, 0.6398], ["O", 0.3684, 0.4088, 0.6084], ["Ti", 0.5432, 0.1276, 0.9358], ["O", 0.927, 0.0856, 0.7702], ["O", 0.5758, 0.8906, 0.562], ["O", 0.1234, 0.323, 0.8226], ["O", 0.8139, 0.5305, 0.9406], ["O", 0.7243, 0.2025, 0.8411], ["O", 0.2667, 0.0764, 0.5947], ["O", 0.6069, 0.6333, 0.9704], ["Nd", 0.1659, 0.6272, 0.9068], ["Ti", 0.2889, 0.5232, 0.6347], ["Nd", 0.6715, 0.6451, 0.8975], ["O", 0.1545, 0.1744, 0.9741], ["Ti", 0.4039, 0.4371, 0.9004], ["Nd", 0.998, 0.2806, 0.6457], ["O", 0.613, 0.5896, 0.6717]]}, "structure_after_r2scan": {"lattice_angstrom": [[11.355, 0.0, 0.0], [0.0, 11.355, 0.0], [0.0, 0.0, 31.814]], "sites_fractional": [["Ga", 0.9972, 0.9846, 0.4374], ["In", 0.1946, 0.2212, 0.4457], ["Ga", 0.9994, 0.5198, 0.4505], ["In", 0.2313, 0.7068, 0.4428], ["Ga", 0.5062, 0.0043, 0.4479], ["In", 0.7363, 0.2076, 0.451], ["Ga", 0.5316, 0.5083, 0.4396], ["In", 0.7734, 0.7718, 0.4571], ["P", 0.1005, 0.3791, 0.4037], ["P", 0.3771, 0.1297, 0.4065], ["P", 0.1231, 0.8612, 0.4], ["P", 0.391, 0.6152, 0.3997], ["P", 0.6264, 0.3575, 0.4029], ["P", 0.8838, 0.123, 0.3993], ["P", 0.6157, 0.8689, 0.4065], ["P", 0.8841, 0.6374, 0.4045], ["Ga", 0.9958, 0.2514, 0.3562], ["In", 0.2539, 0.0007, 0.3578], ["Ga", 0.9989, 0.7474, 0.3562], ["In", 0.2463, 0.4924, 0.357], ["Ga", 0.4969, 0.2473, 0.3581], ["In", 0.7436, 0.9942, 0.3576], ["Ga", 0.5022, 0.7512, 0.3577], ["In", 0.7537, 0.5015, 0.3595], ["P", 0.1144, 0.125, 0.3123], ["P", 0.3856, 0.375, 0.3123], ["P", 0.1144, 0.625, 0.3123], ["P", 0.3856, 0.875, 0.3123], ["P", 0.6144, 0.125, 0.3123], ["P", 0.8856, 0.375, 0.3123], ["P", 0.6144, 0.625, 0.3123], ["P", 0.8856, 0.875, 0.3123], ["Ga", 0.0, 0.0, 0.2677], ["In", 0.25, 0.25, 0.2677], ["Ga", 0.0, 0.5, 0.2677], ["In", 0.25, 0.75, 0.2677], ["Ga", 0.5, 0.0, 0.2677], ["In", 0.75, 0.25, 0.2677], ["Ga", 0.5, 0.5, 0.2677], ["In", 0.75, 0.75, 0.2677], ["P", 0.1144, 0.375, 0.2231], ["P", 0.3856, 0.125, 0.2231], ["P", 0.1144, 0.875, 0.2231], ["P", 0.3856, 0.625, 0.2231], ["P", 0.6144, 0.375, 0.2231], ["P", 0.8856, 0.125, 0.2231], ["P", 0.6144, 0.875, 0.2231], ["P", 0.8856, 0.625, 0.2231], ["Ga", 0.0, 0.25, 0.1785], ["In", 0.25, 0.0, 0.1785], ["Ga", 0.0, 0.75, 0.1785], ["In", 0.25, 0.5, 0.1785], ["Ga", 0.5, 0.25, 0.1785], ["In", 0.75, 0.0, 0.1785], ["Ga", 0.5, 0.75, 0.1785], ["In", 0.75, 0.5, 0.1785], ["P", 0.1144, 0.125, 0.1338], ["P", 0.3856, 0.375, 0.1338], ["P", 0.1144, 0.625, 0.1338], ["P", 0.3856, 0.875, 0.1338], ["P", 0.6144, 0.125, 0.1338], ["P", 0.8856, 0.375, 0.1338], ["P", 0.6144, 0.625, 0.1338], ["P", 0.8856, 0.875, 0.1338], ["Ga", 0.0006, 0.9992, 0.0884], ["In", 0.2492, 0.2506, 0.089], ["Ga", 0.9943, 0.5033, 0.0904], ["In", 0.2522, 0.7513, 0.089], ["Ga", 0.4996, 0.0004, 0.0858], ["In", 0.7524, 0.2489, 0.0862], ["Ga", 0.4989, 0.5003, 0.0905], ["In", 0.7451, 0.7576, 0.0872], ["P", 0.1088, 0.3796, 0.0475], ["P", 0.3777, 0.1255, 0.0419], ["P", 0.1267, 0.8868, 0.0455], ["P", 0.382, 0.6157, 0.0452], ["P", 0.6182, 0.3898, 0.0441], ["P", 0.8876, 0.1194, 0.0397], ["P", 0.6141, 0.8788, 0.0372], ["P", 0.8841, 0.6281, 0.0447], ["Ga", 0.0189, 0.2431, 0.0015], ["In", 0.2332, 0.0236, 0.9907], ["Ga", 0.0134, 0.7528, 0.0064], ["In", 0.221, 0.5187, 0.0021], ["Ga", 0.502, 0.2593, 0.0053], ["In", 0.7431, 0.018, 0.9885], ["Ga", 0.4986, 0.7313, 0.9998], ["In", 0.7295, 0.5357, 0.9975], ["O", 0.3254, 0.505, 0.6894], ["O", 0.0214, 0.4638, 0.8881], ["Nd", 0.1366, 0.2771, 0.9049], ["O", 0.6914, 0.7055, 0.7537], ["Ti", 0.6711, 0.1545, 0.654], ["Nd", 0.1468, 0.4704, 0.7249], ["O", 0.919, 0.8192, 0.7018], ["O", 0.9602, 0.7931, 0.7986], ["O", 0.9856, 0.7024, 0.5949], ["O", 0.9366, 0.3468, 0.5777], ["Nd", 0.3787, 0.3596, 0.5364], ["Ti", 0.3736, 0.0675, 0.8551], ["Nd", 0.3903, 0.1922, 0.6405], ["O", 0.0192, 0.0743, 0.6846], ["O", 0.7023, 0.0597, 0.9226], ["Ti", 0.769, 0.1049, 0.7883], ["O", 0.5632, 0.4414, 0.8853], ["Ti", 0.8205, 0.1404, 0.8872], ["Ti", 0.6269, 0.5496, 0.7736], ["Ti", 0.02, 0.576, 0.6264], ["O", 0.0149, 0.5234, 0.7951], ["Ti", 0.4253, 0.8739, 0.9206], ["O", 0.3692, 0.5932, 0.8896], ["Nd", 0.5056, 0.3047, 0.7407], ["Nd", 0.3524, 0.9823, 0.7402], ["Ti", 0.9672, 0.3846, 0.8272], ["O", 0.2509, 0.4465, 0.9416], ["Ti", 0.6377, 0.8106, 0.7933], ["O", 0.1373, 0.9122, 0.7388], ["O", 0.3224, 0.7097, 0.4988], ["O", 0.7966, 0.2854, 0.6744], ["O", 0.6119, 0.401, 0.8005], ["O", 0.7434, 0.7751, 0.624], ["Nd", 0.7862, 0.66, 0.6883], ["O", 0.564, 0.2923, 0.6683], ["O", 0.4271, 0.9332, 0.4937], ["O", 0.4656, 0.2905, 0.9478], ["O", 0.2461, 0.2437, 0.5066], ["Nd", 0.1403, 0.7257, 0.5458], ["O", 0.697, 0.9599, 0.7835], ["O", 0.427, 0.1444, 0.7134], ["O", 0.1885, 0.1908, 0.6524], ["O", 0.103, 0.6185, 0.4782], ["Ti", 0.2408, 0.2331, 0.8002], ["O", 0.9117, 0.4389, 0.4893], ["O", 0.502, 0.5391, 0.7418], ["Ti", 0.8793, 0.8632, 0.8413], ["Ti", 0.8277, 0.3348, 0.7312], ["Nd", 0.2737, 0.0438, 0.5273], ["O", 0.1096, 0.6513, 0.9751], ["O", 0.8805, 0.3143, 0.7889], ["O", 0.7469, 0.7157, 0.5225], ["O", 0.3545, 0.9002, 0.8663], ["O", 0.1589, 0.9309, 0.9403], ["Ti", 0.6335, 0.5742, 0.5179], ["Nd", 0.9569, 0.0421, 0.5321], ["O", 0.3006, 0.3446, 0.7675], ["Ti", 0.6739, 0.3536, 0.8535], ["O", 0.7398, 0.7859, 0.8438], ["Ti", 0.8471, 0.3644, 0.5336], ["O", 0.5467, 0.0581, 0.6298], ["O", 0.9702, 0.8224, 0.8863], ["O", 0.71, 0.2134, 0.6017], ["Nd", 0.8995, 0.9293, 0.638], ["O", 0.1739, 0.5715, 0.5918], ["O", 0.3789, 0.7934, 0.9667], ["O", 0.1258, 0.4371, 0.6509], ["O", 0.3821, 0.6415, 0.6316], ["O", 0.5138, 0.4607, 0.4955], ["Ti", 0.8752, 0.3966, 0.9145], ["O", 0.4479, 0.1884, 0.5561], ["O", 0.7522, 0.4796, 0.7338], ["O", 0.7645, 0.0404, 0.6694], ["O", 0.6457, 0.6131, 0.4607], ["O", 0.528, 0.6589, 0.546], ["O", 0.8886, 0.9161, 0.4737], ["O", 0.8, 0.9461, 0.5665], ["O", 0.9384, 0.072, 0.9229], ["O", 0.1131, 0.9198, 0.5331], ["Nd", 0.6189, 0.09, 0.5543], ["O", 0.5748, 0.6437, 0.8203], ["O", 0.9558, 0.3327, 0.9581], ["Ti", 0.0738, 0.7929, 0.7011], ["O", 0.4815, 0.8471, 0.7873], ["O", 0.3204, 0.3554, 0.8691], ["O", 0.5529, 0.8065, 0.9033], ["O", 0.9378, 0.2632, 0.8746], ["O", 0.4382, 0.028, 0.9401], ["O", 0.1784, 0.6848, 0.8379], ["O", 0.1517, 0.6774, 0.7483], ["Nd", 0.3806, 0.7129, 0.8289], ["O", 0.4546, 0.7752, 0.6954], ["Ti", 0.0042, 0.9276, 0.9299], ["O", 0.7057, 0.2088, 0.749], ["Ti", 0.1656, 0.0372, 0.6383], ["O", 0.1721, 0.1397, 0.76], ["O", 0.0495, 0.6366, 0.6791], ["O", 0.5015, 0.1507, 0.8743], ["Ti", 0.7133, 0.8111, 0.5702], ["O", 0.8542, 0.0226, 0.8447], ["O", 0.3765, 0.1149, 0.8007], ["Nd", 0.4292, 0.8739, 0.6309], ["O", 0.9827, 0.3496, 0.7156], ["O", 0.9255, 0.8598, 0.9737], ["O", 0.2366, 0.1382, 0.8633], ["O", 0.302, 0.9809, 0.6709], ["O", 0.7404, 0.2866, 0.9089], ["O", 0.6135, 0.153, 0.9867], ["O", 0.0888, 0.0863, 0.4711], ["Ti", 0.4588, 0.6202, 0.6837], ["Ti", 0.4319, 0.791, 0.5284], ["Nd", 0.6956, 0.4163, 0.6282], ["Ti", 0.0501, 0.0512, 0.7387], ["O", 0.1032, 0.8704, 0.6523], ["O", 0.713, 0.4574, 0.5507], ["O", 0.0229, 0.0694, 0.602], ["O", 0.7992, 0.4532, 0.8552], ["Ti", 0.0695, 0.6745, 0.7965], ["O", 0.8063, 0.2136, 0.5132], ["O", 0.329, 0.8237, 0.568], ["O", 0.6128, 0.0947, 0.4773], ["O", 0.8698, 0.5189, 0.6413], ["O", 0.3598, 0.3884, 0.607], ["Ti", 0.5506, 0.1449, 0.9296], ["O", 0.9142, 0.0737, 0.7665], ["O", 0.5668, 0.8816, 0.5644], ["O", 0.112, 0.3122, 0.8232], ["O", 0.7971, 0.5251, 0.9368], ["O", 0.7199, 0.1939, 0.8375], ["O", 0.2799, 0.0433, 0.5969], ["O", 0.6018, 0.6403, 0.9688], ["Nd", 0.1566, 0.6079, 0.9059], ["Ti", 0.2789, 0.5074, 0.6312], ["Nd", 0.6549, 0.6323, 0.8939], ["O", 0.1441, 0.1784, 0.9721], ["Ti", 0.3992, 0.4314, 0.9053], ["Nd", 0.9972, 0.269, 0.6459], ["O", 0.6058, 0.5782, 0.6637]]}, "definitions": "The barrier for holes is the channel's valence edge less the insulator's, and that for electrons is the insulator's conduction edge less the channel's. By our own rule, the glass's valence edge passes over one filled level for every 20 anions, which in oxides usually puts it 0.2 to 0.7 eV under the highest, and with nitrogen can put it further. Its conduction edge passes over up to as many empty levels that are spread over fewer than ten atoms.", "run_times": ["r²SCAN and HSE06 on the channel's crystal in our DFT code (8 atoms): 85 s on 16 vCPUs (Intel Xeon).", "melt, quench and vibrations of the glass with PET-MAD, 6 runs (98 atoms): 1,600 to 2,170 s each on 4 vCPUs (AMD EPYC).", "r²SCAN relaxation of the glass in our DFT code, 6 runs (98 atoms): 562 to 1,121 s each on 16 vCPUs (Intel Xeon).", "levels of the glass in our DFT code, once with HSE06 and twice with dielectric-dependent PBE0, 6 runs (98 atoms): 408 to 662 s each on 16 vCPUs (Intel Xeon).", "melt and quench of the insulator on the channel with PET-MAD, 10 runs (226 atoms): 522 to 1,366 s each on 16 vCPUs (AMD EPYC, Intel Xeon).", "r²SCAN relaxation of the stack in our DFT code, 10 runs (226 atoms): 330 to 969 s each on 16 vCPUs (AMD EPYC, Intel Xeon)."]}